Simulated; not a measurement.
{"formula": "LaI", "space_group": "P6_3/mmc", "property": "surface energy and work function", "of": {"face": "(0 0 0 1)", "termination": "half a plane of I, with La at 2.43 Å beneath it as cut"}, "method": {"name": "r²SCAN+rVV10 on a slab", "program": "dft", "known_error": "In our r²SCAN tests, work functions were 0.2 eV too low on average and up to 0.7 (37 faces of 16 crystals), and five elements' mean surface energies within 21% of measurement; compounds' are untested."}, "notes": ["The surface stress is rough: in our test on one face of a metal, it went from 0.8 to 1.9 N/m with the mesh and the thickness.", "The cut leaves half of one plane on each side, and a face that ends in a whole plane can have very different values.", "The cut breaks 22.3 La–I (3.33 Å) bonds per nm², for the two new faces together.", "The slab is bare and stoichiometric. A learned potential (PET-OMat) chose its cut and starting positions, from which r²SCAN+rVV10 relaxed it. A reconstruction may have been missed, and no other thickness was tried.", "The values leave out spin–orbit coupling."], "values": {"surface_energy_J_per_m2": 0.66, "work_function_eV": 3.63, "tensile_surface_stress_averaged_over_directions_N_per_m": 0.4, "outer_atoms_move_out_from_slab_middle_A": {"I": -0.01}}, "structure": {"cell": {"a": 3.945, "c": 9.733}, "sites": [["La", "2a", 0, 0, 0], ["I", "2c", "1/3", "2/3", 0.25]], "relaxed_in": "r²SCAN+rVV10", "starting_structure": "a measured one from the Crystallography Open Database", "slab": {"atoms": 16, "thickness_A": 19.5, "surface_cell": {"a": 3.94, "b": 6.83, "gamma": 90.0}}}, "ground_state": {"method": "r²SCAN+rVV10", "program": "dft", "energy_above_hull_meV_per_atom": 0, "magnetic_order": "none"}, "run_times": {"this_property": ["The learned potential PET-OMat, first guess at the structure, which DFT may not use (4 atoms): 7 s on 4 vCPUs (Intel Xeon).", "The learned potential PET-OMat, screening and relaxations of candidate slabs, 3 runs (at most 112 atoms): from 18 s (1 face) to 67 s (13 faces) on 16 vCPUs, summing to 1.9 min.", "r²SCAN+rVV10 relaxation in a fixed cell, 4 runs (cell with vacuum): from 30 s (20 atoms, 40 k-points, 4 steps) to 2.2 min (40 atoms, 20 k-points, 5 steps) on 16 vCPUs (AMD EPYC), summing to 5.0 min.", "r²SCAN+rVV10 single point, 6 runs: from 18 s (8 atoms, 784 k-points) to 96 s (40 atoms, 42 k-points, cell with vacuum) on 16 vCPUs (AMD EPYC), summing to 5.2 min.", "r²SCAN+rVV10 single point, 2 runs (4 atoms): 83 s (1,596 k-points) and 2.3 min (1,764 k-points) on 4 vCPUs (AMD EPYC).", "Together these used 3.5 vCPU-hours.", "These runs were for 4 cuts of its faces together."]}}